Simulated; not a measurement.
{"fragment": "CNH", "formula": "CHN", "face": "Ni(111)", "about": "Part of a network of reactions for the thermal atomic layer deposition of Ni on itself. The slab was cut from the crystal at rev-vdW-DF2's lattice (a = 3.497 Å), and is 6.1 Å thick, with its lowest 50% of atoms held. It's a magnet in rev-vdW-DF2, with up to 0.7 μB on an atom, and the learned potentials that proposed its structures take no spin. In rev-vdW-DF2's tests of this slab with Cl, CO and an adatom, a finer k-mesh than the energies' moved an energy of adsorption by up to 0.01 eV (0.8%), a wider cell (where the site was the same) by 0.007 eV (0.4%), and more held layers by 0.01 eV (0.6%), where the percentages are of those energies' mean size. r²SCAN+rVV10 makes the clean slab a stronger magnet than rev-vdW-DF2 does (0.81 μB an atom against 0.65), and can stand apart on it: counted from CH₄ and H₂, it puts a C atom 0.48 eV higher, against at most 0.13 on the pure metals without spin.", "method": "Plane-wave PAW DFT. rev-vdW-DF2 made the structures and vibrations, from starts that learned potentials proposed, and r²SCAN+rVV10, optB88-vdW and RPBE are single points on those structures. optB88-vdW is close kin to rev-vdW-DF2, so their agreement shows little, and RPBE has no dispersion, so it binds large fragments too weakly. A star marks what is adsorbed. Each fragment is alone in its cell on a clean face, where a film that grows is crowded and rough. Energies are electronic, with no zero-point energy unless they say so. The slab is Ni64, with its lowest 32 atoms held, in a cell of 0.85 nm² by 22.5 Å, with a dipole correction. Its k-mesh is 2×2 shifted for structures and 3×3 shifted for energies, which are extrapolated from a Gaussian smearing of 0.2 eV. Each energy had a search for lower electronic states. rev-vdW-DF2's also tested for a magnet, and the other methods have spin only where it found one. Free molecules and solids were relaxed in rev-vdW-DF2 too, in cells and meshes of their own, and each method has one cutoff for them and the slab. Atoms count as bonded within 1.22 times the sum of their covalent radii plus 0.1 Å, and hollows of different stacking aren't told apart. Wavenumbers are with the slab held still, so by the reduced mass the stretch of a bond to one of its atoms is too low, by up to about half where that atom is much the lighter.", "search": "The learned potential PET-MAD relaxed 40 starts, which were made by docking it at random sites. It then tried 16 changes to the lowest. Another learned potential relaxed 96 more starts. DFT relaxed 5 of the proposed structures.", "known_errors": ["Against 9 binding energies of H, O and small molecules on Ru, Rh and Ir, derived from measurements, the mean absolute error was 0.33 eV (29% of the mean size) in rev-vdW-DF2, 0.49 (43%) in r²SCAN+rVV10, 0.33 (29%) in optB88-vdW and 0.29 (25%) in RPBE. In rev-vdW-DF2, all of them were too strong. RPBE's error is mostly that of NH₃ and two alkanes, which it binds too weakly or not at all. In rev-vdW-DF2, 7 differences between them of over 0.2 eV (0.61 on average) were 25% off, and 100% had the right sign. So rev-vdW-DF2 missed our pass mark (0.2 eV and 25%, with differences under 50% off and 85% right in sign). Trends between faces are barely tested. No measured case had a halogen, a precursor or a large ligand, or was on Mo or a compound.", "A random 75 early fragments were searched again, about three times as hard and from another seed. In rev-vdW-DF2 that found a state over 0.1 eV lower (3% of a mean formation energy) in 6 of them, by at most 0.8 eV. The larger ones among them had had about 50 to 65 starts on PET-MAD, where later ones have 112."], "formation_energy_eV": {"reaction": "CH4(g) + NH3(g) → CNH* + 3 H2(g)", "rev-vdW-DF2": 1.59, "r²SCAN+rVV10": 1.95, "optB88-vdW": 1.56, "RPBE": 2.2, "range": "0.64 eV, 35% of their mean size (0.39 eV without RPBE)", "signs": "agree"}, "in_rev-vdW-DF2": {"bonded": "C to 3 Ni", "bonds_to_the_slab_Å": {"C1–Ni(s)": [1.92, 1.93, 1.95]}, "own_bonds_Å": {"C1–N2": 1.24, "N2–H3": 1.02}, "bader_charge_e": -0.33, "bader_charges_e": {"C1": 0.43, "N2": -1.19, "H3": 0.43}, "work_function_eV": {"clean": 5.33, "with_it": 4.98}, "d_band_centre_of_the_bonded_atoms_when_clean_eV": -1.46, "moment_of_the_cell_μB": {"clean": 41.45, "with_it": 40.24}, "largest_move_of_a_slab_atom_Å": 0.07, "wavenumbers_cm-1": "107 136 146 290 304 350 687 1674 3454", "structure_Å": "C1 0.00 0.00 1.37; N2 0.01 -0.11 2.60; H3 0.15 0.63 3.29; Ni(s) -1.23 -0.74 0.07; Ni(s) 1.25 -0.74 0.07; Ni(s) 0.01 1.42 0.07"}, "run_times": ["a search for a fragment's poses with the learned potential PET-MAD (67 atoms): 147 s on 16 vCPUs (Intel Xeon).", "relaxations with a learned potential, and not DFT (67 atoms): 7 s on one shared H100.", "rev-vdW-DF2 relaxation of a slab, 6 runs (64 to 67 atoms): 78 to 639 s each on 16 vCPUs (AMD EPYC, Intel Xeon).", "rev-vdW-DF2 single point on a slab, with a search for lower electronic states, 3 runs (64 to 67 atoms): 145 to 213 s each on 16 vCPUs (AMD EPYC, Intel Xeon).", "r²SCAN+rVV10 single point on a slab, with a search for lower electronic states, 2 runs (64 to 67 atoms): 370 to 550 s each on 16 vCPUs (AMD EPYC, Intel Xeon).", "optB88-vdW single point on a slab, with a search for lower electronic states, 2 runs (64 to 67 atoms): 158 to 198 s each on 16 vCPUs (AMD EPYC, Intel Xeon).", "RPBE single point on a slab, with a search for lower electronic states, 2 runs (64 to 67 atoms): 278 to 316 s each on 16 vCPUs (Intel Xeon).", "rev-vdW-DF2 force constants of an adsorbate by finite differences in the DFT code (67 atoms): 414 s on 16 vCPUs (Intel Xeon)."]}